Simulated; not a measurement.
{"formula": "C9H7FO2S", "space_group": "P-1", "property": "relaxed structure and formation energy", "method": {"name": "r²SCAN+rVV10", "program": "dft", "known_error": "On molecular and organic crystals with hydrogen in our tests, none with a Hubbard U, it put 14 formation energies 0.1 eV per atom below their measured enthalpies, and made volumes 5% too small, on average. Its competing phases and elements may have used any of our builds. Put on one zero, their energies agreed within 0.13 meV per atom in nine of ten, but about one magnetic run in fifty ended in another state."}, "notes": ["The hull is built from a list of measured and predicted phases of these elements, in the same method. Most of those were relaxed by a learned potential and then loosely by DFT, which in a few left the potential's cell as it was.", "The formation energy leaves out zero-point energy, which matters with so much hydrogen.", "The cohesive energy is relative to free atoms, and not to free molecules.", "An organic compound can lie far above the hull and still keep, since its bonds change only over high barriers.", "The groups are judged by their atoms' distances, and leave out bonds to metals.", "A label such as C1 counts that element's sites, in the structure's order.", "The formation energy is relative to graphite, H₂ molecules, O₂ molecules, orthorhombic S₈ and F₂ molecules.", "Our list of phases has no other structure of this formula, so none was compared.", "In a crystal of molecules, the gap in r²SCAN+rVV10 was typically 35 to 45% narrower than by G₀W₀ in our tests."], "structure": {"cell": {"a": 7.115, "b": 7.747, "c": 8.446, "alpha": 109.07, "beta": 100.65, "gamma": 104.23}, "sites": [["C", "2i", 0.0093, 0.2569, 0.4146], ["C", "2i", 0.0851, 0.7932, 0.4945], ["C", "2i", 0.1277, 0.307, 0.3051], ["C", "2i", 0.2779, 0.569, 0.8902], ["C", "2i", 0.3424, 0.1414, 0.9559], ["C", "2i", 0.3606, 0.6624, 0.0697], ["C", "2i", 0.3879, 0.6236, 0.7851], ["C", "2i", 0.4241, 0.2313, 0.1372], ["C", "2i", 0.4517, 0.195, 0.85], ["H", "2i", 0.0347, 0.2784, 0.1747], ["H", "2i", 0.1692, 0.8366, 0.4136], ["H", "2i", 0.132, 0.4555, 0.8349], ["H", "2i", 0.2273, 0.4576, 0.3635], ["H", "2i", 0.195, 0.031, 0.898], ["H", "2i", 0.3274, 0.5551, 0.6444], ["H", "2i", 0.3944, 0.1291, 0.7086], ["O", "2i", 0.1572, 0.9598, 0.1755], ["O", "2i", 0.4303, 0.2089, 0.4402], ["S", "2i", 0.2896, 0.1579, 0.272], ["F", "2i", 0.2523, 0.6103, 0.171]], "relaxed_in": "r²SCAN+rVV10", "before_relaxation": {"source": "a measured one from the Crystallography Open Database", "space_group": "P-1", "cell": {"a": 7.389, "b": 8.134, "c": 8.474, "alpha": 109.23, "beta": 98.6, "gamma": 106.01}, "sites": [["C", "2i", 0.0152, 0.2479, 0.4122], ["C", "2i", 0.0797, 0.795, 0.5001], ["C", "2i", 0.1362, 0.2919, 0.3004], ["C", "2i", 0.281, 0.5847, 0.8928], ["C", "2i", 0.3459, 0.1506, 0.9569], ["C", "2i", 0.3569, 0.6599, 0.0717], ["C", "2i", 0.3917, 0.6418, 0.7891], ["C", "2i", 0.4217, 0.2258, 0.1358], ["C", "2i", 0.4566, 0.2077, 0.8532], ["H", "2i", 0.0534, 0.2701, 0.19], ["H", "2i", 0.1555, 0.8292, 0.4302], ["H", "2i", 0.1562, 0.4961, 0.8425], ["H", "2i", 0.2178, 0.4222, 0.3536], ["H", "2i", 0.2211, 0.062, 0.9066], ["H", "2i", 0.341, 0.5914, 0.6694], ["H", "2i", 0.4059, 0.1573, 0.7335], ["O", "2i", 0.1569, 0.9657, 0.1687], ["O", "2i", 0.4129, 0.1998, 0.4278], ["S", "2i", 0.2851, 0.1539, 0.2659], ["F", "2i", 0.2491, 0.6083, 0.1669]]}}, "values": {"formation_energy_eV_per_atom": -0.166, "energy_above_hull_meV_per_atom": 367, "cohesive_energy_eV_per_atom": 4.94, "band_gap_eV": 4.27, "gap_is_direct": false, "least_direct_gap_eV": 4.35, "density_g_per_cm3": 1.61, "volume_Å3_per_atom": 10.21, "magnetic_order": "none", "covalent_groups_of_non_metals_per_formula_unit": {"C9H7FO2S": 1}, "dimensions_of_bonding": 0, "is_polar": false, "nearest_neighbours_Å": {"C–H": 1.07, "C–C": 1.2, "C–F": 1.34, "O–S": 1.45}, "neighbours": {"C1": "2 C at 1.20 and 1.44 Å (176° apart)", "C2": "1 H at 1.07 Å and 1 C at 1.20 Å", "C3": "2 H at 1.09 and 1.10 Å (109° apart), 1 C at 1.44 Å and 1 S at 1.82 Å (C–C–S 109°)", "C4, C5, C7 and C9": "1 H at 1.08 Å and 2 C at 1.38 to 1.39 Å (C–C–C 118 to 119°)", "C6": "1 F at 1.34 Å and 2 C at 1.38 Å", "C8": "2 C at 1.39 Å (122° apart) and 1 S at 1.76 Å", "H1, H2, H3, H4, H5, H6 and H7": "1 C at 1.07 to 1.10 Å", "O1 and O2": "1 S at 1.45 Å", "S": "2 O at 1.45 Å (119° apart) and 2 C at 1.76 and 1.82 Å", "F": "1 C at 1.34 Å"}, "lowest_mixture_of_other_formulas": [{"formula": "C", "share_of_atoms": 0.425}, {"formula": "(H3O)F", "space_group": "Pnma", "share_of_atoms": 0.25, "formation_energy_eV_per_atom": -1.363, "structure_is_from": "the Materials Project"}, {"formula": "H2O", "space_group": "R-3", "share_of_atoms": 0.15, "formation_energy_eV_per_atom": -1.067, "structure_is_from": "the Materials Project"}, {"formula": "CH4", "space_group": "I-43m", "share_of_atoms": 0.125, "formation_energy_eV_per_atom": -0.258, "structure_is_from": "the Materials Project"}, {"formula": "S", "share_of_atoms": 0.05}], "energy_above_that_mixture_meV_per_atom": 367}, "measured": ["Measured at an unlisted temperature: a = 7.389 Å, b = 8.134 Å, c = 8.474 Å, α = 109.23°, β = 98.60° and γ = 106.01° (Lehane et al., CrystEngComm, 2007; COD 7203063). The relaxed volume is 8.4% smaller. In the measured cell, the relaxed fractional coordinates put every atom but H within 0.15 Å of its measured place, and every H within 0.31 Å. A measured place of H is often rough, above all where it was found with X-rays, which hardly see H and put it too near the atom that it is bonded to. One C atom's nearest C in the measured crystal lies at 1.17 Å, and in the relaxed one those two lie 1.20 Å apart. One C atom's nearest F in the measured crystal lies at 1.30 Å, and in the relaxed one those two lie 1.34 Å apart. Either the calculation or the measurement may be at fault, since published coordinates are often much less sure than the cell.", "Measured: volume 11.14 Å³/atom (293 K, diffraction)."], "notes_on_the_results": {"notes": ["DFT reaches this structure both by itself and after a learned potential has taken the relaxation's first steps. No distortion of lower symmetry was looked for, except any that an order of spins or orbitals brings, so the crystal may be unstable against one.", "Its volume ends 8% smaller than in the measured structure from which it began. The calculation leaves out thermal and zero-point expansion.", "The strongest bonds, judged by their lengths, form separate C₉H₇O₂SF groups, and the shortest contact between those is H–H at 2.16 Å. Between atoms other than H it is O–F at 2.94 Å.", "No moments survive from a start with parallel spins.", "The band gap is indirect, from the zone-boundary point k = (0.5, −0.5, 0) to a point near k = (0.08, 0.09, −0.54). The least direct gap lies at the zone-boundary point k = (0.5, −0.5, 0). Here k is in the reciprocal axes of the conventional cell."]}, "run_times": {"relaxation_and_ground_state": ["The learned potential PET-MAD, first guess at the structure, which DFT may not use (40 atoms): 26 s on 4 vCPUs (AMD EPYC).", "r²SCAN+rVV10 single point, 2 runs (40 atoms, 3×3×3 k-mesh, spin-polarised): 8 to 12 s each on 16 vCPUs.", "r²SCAN+rVV10 relaxation, 4 runs (40 atoms): from 11 s (36 k-points, 2 steps) to 28 s (3×3×3 k-mesh, 17 steps) on 16 vCPUs (AMD EPYC), summing to 78 s.", "r²SCAN+rVV10 single point with band energies, 3 runs (40 atoms, 36 k-points): from 8 s (bands at 15 k-points) to 22 s (bands at 125 k-points) on 16 vCPUs (AMD EPYC), summing to 39 s.", "Together these used 38 vCPU-minutes."]}}